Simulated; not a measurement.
{"formula": "BaCuFeAmO5", "space_group": "P4mm", "property": "magnetic ground state among collinear orders", "method": {"name": "r²SCAN+U (U = 2.5 eV on Fe)", "program": "dft", "known_error": "On oxides and halides with a U in our tests, it told rightly whether a magnet has a net moment or is an antiferromagnet in 158 of 184, missed measured ordered moments by 0.3 μB on average, and gave an order to 10 of 11 that really have none."}, "notes": ["The moments are spins alone, and a site's is that within a sphere whose radius is about 0.4 of its atom's shortest bond.", "A label such as O1 counts that element's sites, in the structure's order.", "The values with spin–orbit coupling rest on a further run, with no atom moved and the spins started along c. All the others leave it out.", "Nearly all the compounds of Am from which the hull is built are copies of like elements' compounds, so a missing competing phase is likelier than usual.", "r²SCAN binds monovalent Cu in oxides too weakly against divalent Cu and the metal, by about 0.1 eV for each Cu atom in our test against measurement. So it makes Cu₂O unstable against CuO and Cu, though the real one is stable.", "A partly filled 5f shell has several states in r²SCAN, and a calculation can end in one that is up to 0.1 eV per atom above the lowest, with another gap and another ranking of the magnetic orders. In our tests against measurement, r²SCAN bound trivalent americium too weakly, by about 0.8 eV for each Am atom, and tetravalent by 0.4. So it can make americium divalent where it really isn't.", "The moments on americium are the spins alone, without the orbital moment. In trivalent americium, the usual kind, the orbital moment cancels the spin, so americium may really have no moment.", "The fillings of the 5f orbitals in these states weren't compared, so some of the difference between them may not be a coupling of the spins.", "r²SCAN puts the filled 5f levels of americium too high and the empty ones too low, so the real gap may be much wider than r²SCAN's, as it was by 1.5 to 2 eV in our tests of three dioxides."], "caution": "Some of these results are doubtful; see the notes after them.", "values": {"magnetic_order": "antiferromagnetic", "kind_of_order_is_decided_in_this_method": true, "net_moment_μB_per_formula_unit": 0.0, "site_moments_μB": {"Cu": [0.44, -0.44], "Fe": [3.69, -3.69], "Am": [5.42, -5.42], "O1": [0.22, -0.22]}, "with_spin_orbit": {"sizes_of_spin_moments_μB": {"Cu": 0.39, "Fe": 3.69, "Am": 5.19, "O": {"from": 0.0, "to": 0.22}}}, "without_it_on_the_same_k_points": {"sizes_of_spin_moments_μB": {"Cu": 0.44, "Fe": 3.69, "Am": 5.42, "O": {"from": 0.0, "to": 0.22}}}, "list_of_orders": [{"order": "the ground state's order (spins opposed in half of the Am–Fe pairs at 3.40 Å, all of the Fe–Fe pairs at 3.91 Å and half of the Am–Fe pairs at 6.49 Å)", "energy_meV_per_magnetic_atom": -126}, {"order": "spins opposed in half of the Am–Fe pairs at 3.40 Å, half of the Fe–Fe pairs at 3.91 Å and half of the Am–Fe pairs at 6.49 Å (0.3 μB on Cu)", "energy_meV_per_magnetic_atom": -72}, {"order": "spins opposed in half of the Am–Fe pairs at 3.40 Å, half of the Fe–Fe pairs at 3.91 Å and half of the Am–Fe pairs at 6.49 Å (0.1 μB on Cu)", "energy_meV_per_magnetic_atom": -68}, {"order": "Am opposed to Fe (spins opposed in all of the Am–Fe pairs at 3.40 Å, none of the Fe–Fe pairs at 3.91 Å and all of the Am–Fe pairs at 6.49 Å) (0.2 μB on Cu)", "energy_meV_per_magnetic_atom": -63}, {"order": "parallel spins (no moment on Cu)", "energy_meV_per_magnetic_atom": 0}]}, "structure": {"cell": {"a": 3.903, "c": 7.792}, "sites": [["Ba", "1a", 0, 0, 0], ["Cu", "1b", 0.5, 0.5, 0.2569], ["Fe", "1b", 0.5, 0.5, 0.7184], ["Am", "1a", 0, 0, 0.4685], ["O", "1b", 0.5, 0.5, 0.9555], ["O", "2c", 0.5, 0, 0.278], ["O", "2c", 0.5, 0, 0.6558]], "relaxed_in": "r²SCAN+U (U = 2.5 eV on Fe)", "starting_structure": "a guess, made by putting other elements into another crystal's structure, with its cell estimated from like compounds, by learned potentials and a fit to DFT's volumes"}, "ground_state": {"method": "r²SCAN+U", "program": "dft", "energy_above_hull_meV_per_atom": 18}, "notes_on_the_results": {"notes": ["By their coarse meshes of k-points, the list's energies can be several meV off.", "Spins are opposed in half of the Am–Fe pairs at 3.38 Å and in all of the Am–Am pairs at 3.90 Å. The spins form alternating (110) layers, 2.8 Å apart. The pairs that O bridges at over 140° are Cu–O–Cu at 3.90 Å (170°), all opposed; Fe–O–Fe at 3.90 Å (152°), all opposed; and Cu–O–Fe at 4.20 Å (180°), all parallel.", "This is the lowest state found from 15 collinear starts. The list's distances and energies, per Fe or Am atom, are from rougher runs with fewer k-points, on the structure relaxed from parallel spins. With the two compared states relaxed and with the full k-points, this state lies 133 meV per Fe or Am atom below parallel spins. The list leaves out further states, from −120 up.", "The electrons with a U may settle in several states, and this is the lowest that a search found in this cell. A run that starts from free atoms' orbitals, with high parallel spins, ends instead in another metallic state. Before DFT's relaxation, which may have begun from a structure that a learned potential had relaxed, that lies 4 meV per atom above the lowest state that a search of the orbitals finds."]}}